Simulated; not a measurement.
{"formula": "Ti4HgGaN2", "space_group": "P-6m2", "property": "optical response and colour of a metal", "method": {"name": "r²SCAN", "program": "dft", "known_error": "In our tests on 21 metals, its reflectance near 633 nm missed the measured one by 4 percentage points in the median, but by 19 to 28 in copper, TiN and AuAl₂, and in an earlier test by 38 in VN."}, "notes": ["The spectrum is that of independent particles, without local fields or spin–orbit coupling. The free electrons' damping isn't calculated, but taken as 0.1 eV. The transitions between bands are smeared by 0.1 eV, and their lifetimes, which would smooth peaks and dips, are left out.", "A reflectance is a flat surface's at normal incidence, and the colour is that of its mirror reflection in daylight. They and ε are means over polarisations. The film is free-standing and has that mean ε, and the sunlight is AM1.5G. The sphere is far smaller than the wavelength, and a value for a range is a mean over photon energy.", "The lowest plasmon is taken as the first energy at which ε₁ rises through zero with an ε₂ under 2, or under 5 if that zero is sharp. The strongest peak of energy loss can lie far higher. Over 8 eV ε₁ often grazes zero, so the plasmon can be many eV wide, and another zero could have counted. Its energy hasn't been tested against measurement."], "values": {"unscreened_plasma_energy_of_free_electrons_eV": 2.43, "least_unscreened_plasma_energy_over_polarisations_eV": 1.61, "polarisation_of_plasmon_and_onset": "across c", "lowest_plasmon_eV": 14.96, "interband_onset_eV": null, "reflectance_percent": {"450 nm": 49, "550 nm": 53, "633 nm": 54, "650 nm": 55}, "permittivity_at_633_nm": {"ε1": -0.13, "ε2": 21}, "interband_ε2": {"0.5 eV": 62, "0.75 eV": 47, "1 eV": 47, "1.25 eV": 37, "1.5 eV": 26, "2 eV": 20, "3 eV": 13, "5 eV": 12}, "plasmonic_quality_−ε1/ε2_at_633_nm": 0.01, "colour_CIELAB": {"L*": 78, "a*": -2, "b*": 3, "C*": 4}, "sunlight_absorbed_by_an_opaque_piece_percent": 43, "daylight_through_a_10_nm_film_percent": 23, "width_of_hyperbolic_range_eV": 0.0, "absorption_of_a_small_sphere_in_water_um2_per_um3": {"400 to 700 nm": 16, "700 to 1350 nm": 4.6}, "mean_interband_ε2_from_800_to_2500_nm": 42}, "structure": {"cell": {"a": 3.04, "c": 13.502}, "sites": [["Ti", "2g", 0, 0, 0.3409], ["Ti", "2h", "1/3", "2/3", 0.1747], ["Hg", "1a", 0, 0, 0], ["Ga", "1d", "1/3", "2/3", 0.5], ["N", "2i", "2/3", "1/3", 0.256]], "relaxed_in": "r²SCAN", "starting_structure": "a calculated one from the Open Quantum Materials Database"}, "ground_state": {"method": "r²SCAN", "program": "dft", "energy_above_hull_meV_per_atom": 4, "magnetic_order": "none"}, "notes_on_the_results": {"notes": ["The free electrons' plasma energy is 2.43 eV (2.7 across c and 1.6 along c). The plasmon is given for light polarised across c, where the crystal conducts best. That polarisation's ε₁ first rises through zero at 0.30 eV, but with an ε₂ of 59 that is too damped to count as a plasmon. The lowest zero that is sharp, or has little loss, is the plasmon at 14.96 eV.", "Up to 8 eV, the mean ε₂ of the transitions between bands has a local peak of 12 at 5.2 eV. For light polarised across c, the ε₂ of the transitions between bands is already over 1 at 0.3 eV, the lowest energy that is looked at, so no onset is given. A clear window, in which it stays under 1 just above the plasmon, is looked for only where the plasmon lies under 5 eV.", "At 633 nm, by axis, ε is −1.3 + 21i across c and 2.3 + 20i along c. Depending on the polarisation, it reflects 56% across c and 52% along c, a contrast of 4 points.", "The absorption of a small sphere of it in water has no strong, clear peak between 0.5 and 5 eV, but rises to 41 μm² per μm³ by 5 eV. The sphere's plasmon needs ε₁ near −3.5 and a small ε₂.", "From 1.61 eV to 2.06 eV, ε₁ is negative for one polarisation and positive for another, and that is the widest of several such stretches. But to count as hyperbolic it has to be larger in size than ε₂ in both, and no such range is 0.05 eV wide. Within that stretch it comes nearest at 1.92 eV, where ε is −1.6 + 22i across c and 2.7 + 21i along c."]}, "run_times": {"this_property": ["r²SCAN single point with independent-particle optics (8 atoms, 784 k-points, 102 bands, k·p interpolation between the k-points): 41 s on 4 vCPUs (AMD EPYC)."]}}